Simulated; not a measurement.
{"formula": "Li2AuBi", "space_group": "F-43m", "property": "relaxed structure and formation energy", "method": {"name": "r²SCAN", "program": "our DFT code", "known_error": "On compounds other than oxides and halides in our tests, it missed measured formation enthalpies by 0.06 eV per atom and volumes by 1.6% on average. Its competing phases and elements may have used one too. Put on one zero, their energies agreed within 0.13 meV per atom in nine of ten, but about one magnetic run in fifty ended in another state."}, "notes": ["A learned potential took the relaxation's first steps, and DFT finished it. No distortion of lower symmetry was looked for, except any that an order of spins or orbitals brings, so the crystal may be unstable against one.", "The values with spin–orbit coupling rest on a further run, with no atom moved. All the others leave it out. In our tests on six compounds, our DFT code and VASP differed by 0.01 eV per atom on average in the coupling's effect on the formation energy.", "The hull is built from a list of measured and predicted phases of these elements, in the same method. Most of those were relaxed by a learned potential and then loosely by DFT, which in a few left the potential's cell as it was.", "In our tests the cohesive energies of 22 transition metals missed by 0.4 eV per atom on average, and a compound carries its elements' errors in proportion.", "Without spin–orbit coupling, which lowers free atoms of Tl, Pb, Bi and Po, the cohesive energy is too high.", "The states at the Fermi level are averaged over about 0.1 eV.", "A label such as Li1 counts that element's sites, in the structure's order.", "The formation energy is relative to bcc Li, fcc Au and rhombohedral Bi."], "structure": {"cell": {"a": 6.742}, "sites": [["Li", "4a", 0, 0, 0], ["Li", "4c", 0.25, 0.25, 0.25], ["Au", "4b", 0.5, 0.5, 0.5], ["Bi", "4d", 0.75, 0.75, 0.75]], "relaxed_in": "r²SCAN", "before_relaxation": {"source": "a measured one from the Crystallography Open Database", "space_group": "F-43m", "cell": {"a": 6.65}, "sites": [["Li", "4a", 0, 0, 0], ["Li", "4c", 0.25, 0.25, 0.25], ["Au", "4b", 0.5, 0.5, 0.5], ["Bi", "4d", 0.75, 0.75, 0.75]]}}, "values": {"formation_energy_eV_per_atom": -0.466, "energy_above_hull_meV_per_atom": 30, "cohesive_energy_eV_per_atom": 2.68, "band_gap_eV": 0.0, "states_at_fermi_level_per_eV_per_atom": 0.1, "unenhanced_sommerfeld_coefficient_mJ_per_K2_per_mol_of_atoms": 0.23, "density_g_per_cm3": 9.1, "volume_Å3_per_atom": 19.16, "magnetic_order": "none", "formation_energy_with_spin_orbit_eV_per_atom": -0.453, "band_gap_with_spin_orbit_eV": 0.0, "states_at_fermi_level_with_spin_orbit_per_eV_per_atom": 0.07, "dimensions_of_bonding": 3, "is_polar": false, "nearest_neighbours_Å": {"Li–Au": 2.92, "Li–Bi": 2.92, "Li–Li": 2.92}, "neighbours": {"Li1": "4 Li at 2.92 Å, 4 Bi at 2.92 Å and 6 Au at 3.37 Å", "Li2": "4 Au at 2.92 Å, 4 Li at 2.92 Å and 6 Bi at 3.37 Å", "Au": "10 Li (4 at 2.92 and 6 at 3.37 Å) and 4 Bi at 2.92 Å", "Bi": "10 Li (4 at 2.92 and 6 at 3.37 Å) and 4 Au at 2.92 Å"}, "lowest_mixture_of_other_formulas": [{"formula": "LiAuBi", "space_group": "F-43m", "share_of_atoms": 0.5, "formation_energy_eV_per_atom": -0.395, "structure_is_from": "OQMD"}, {"formula": "Li3Bi", "space_group": "P6_3/mmc", "share_of_atoms": 0.333, "formation_energy_eV_per_atom": -0.631, "structure_is_from": "the Materials Project"}, {"formula": "LiAu", "space_group": "Pm-3m", "share_of_atoms": 0.167, "formation_energy_eV_per_atom": -0.531, "structure_is_from": "the Materials Project"}], "energy_above_that_mixture_meV_per_atom": 30}, "measured": ["Measured at an unlisted temperature: a = 6.650 Å (Zeitschrift für Metallkunde 59, 47, 1968; COD 1510601). The relaxed volume is 4.2% larger.", "Measured: volume 18.38 Å³/atom (diffraction)."], "notes_on_the_results": {"notes": ["Another structure of this formula, one from Alexandria in space group Pmmn, lies 12 meV per atom above the crystal.", "The relaxed crystal is itself among the listed phases, one from the Materials Project, and the Materials Project or the COD lists a sample in its space group.", "No moments survive from a start with parallel spins.", "Its electrons could fill whole bands, but these overlap the next by at least 0.95 eV."]}, "run_times": {"relaxation_and_ground_state": ["Our DFT code, r²SCAN single point, 3 runs (4 atoms): from 6 s (432 k-points, light settings) to 8 s (432 k-points, spin-polarised, light settings) on 4 vCPUs (AMD EPYC), summing to 21 s.", "Our DFT code, r²SCAN relaxation, 2 runs (4 atoms): 9 s (8×8×8 k-mesh, 4 steps) and 21 s (14×14×14 k-mesh, 5 steps) on 4 vCPUs (AMD EPYC).", "Our DFT code, r²SCAN single point with band energies (4 atoms, 8×8×8 k-mesh, bands at 108 k-points): 9 s on 4 vCPUs (AMD EPYC).", "Our DFT code, r²SCAN single point with density of states (4 atoms, 12×12×12 k-mesh): 10 s on 4 vCPUs (AMD EPYC).", "Our DFT code, r²SCAN+SOC single point with density of states (4 atoms, 12×12×12 k-mesh): 8 s on 16 vCPUs (AMD EPYC).", "Together these used 6.8 vCPU-minutes."]}}